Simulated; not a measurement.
{"formula": "Ba3CrSn2O9", "space_group": "C2/m", "property": "infrared spectrum", "method": {"name": "r²SCAN+U (U = 1 eV on Cr), from the harmonic vibrations at Γ and the Born charges, with those charges from Berry phases, and with the electronic permittivity in HSE06", "program": "dft", "known_error": "In our tests of r²SCAN on 200 measured infrared and Raman lines of 41 crystals, half of the frequencies were within 1.6% and nine in ten within 7%, soft ones worst, but no intensity was compared with a measurement; none of those tests was on a magnet."}, "notes": ["In our tests HSE06's electronic permittivity was 5% below the measured one in MnO, and 7 to 25% below PBEsol+U's in four oxides.", "By symmetry, the optical modes are 9Ag + 6Bg, seen in Raman spectra alone; and 11Au + 16Bu, seen in infrared spectra alone.", "Only a few kinds of bond are examined in naming a mode's motion, so it may also stretch others.", "The lines are at their harmonic, transverse frequencies. Stability away from Γ wasn't calculated. Intensities are areas, averaged over directions and for a mole of the formula as it's written. A relative one has the largest as 100, and is null where symmetry forbids the line. Brackets give the direction of the field that is absorbed. Only the main shares of the kinetic energy are given.", "The values leave out spin–orbit coupling.", "The remaining notes are on the crystal's structure and ground state.", "r²SCAN+U can choose the wrong magnetic order, or give one to a crystal that really has none.", "With a U, an order of the d orbitals can distort a crystal far more than it really does."], "caution": "Some of these results are doubtful; see the notes after them.", "values": {"infrared_active_lines": 27, "strongest_line_cm-1": 201, "its_intensity_km_per_mol": 3431, "total_intensity_km_per_mol": 17158, "highest_polar_longitudinal_frequency_cm-1": 763, "lines": [{"frequency_cm-1": 104, "symmetry": "Bu (⊥ b)", "relative_intensity": 3, "raman_active": false, "kinetic_energy": "Ba 94%"}, {"frequency_cm-1": 113, "symmetry": "Bg", "relative_intensity": null, "raman_active": true, "kinetic_energy": "Ba 94%"}, {"frequency_cm-1": 114, "symmetry": "Ag", "relative_intensity": null, "raman_active": true, "kinetic_energy": "Ba 94%"}, {"frequency_cm-1": 115, "symmetry": "Au (∥ b)", "relative_intensity": 6, "raman_active": false, "kinetic_energy": "Ba 91%"}, {"frequency_cm-1": 115, "symmetry": "Bu (⊥ b)", "relative_intensity": 0, "raman_active": false, "kinetic_energy": "Ba 93%"}, {"frequency_cm-1": 118, "symmetry": "Ag", "relative_intensity": null, "raman_active": true, "kinetic_energy": "Ba 91%"}, {"frequency_cm-1": 147, "symmetry": "Au (∥ b)", "relative_intensity": 2, "raman_active": false, "kinetic_energy": "Ba 51%, Sn 31%"}, {"frequency_cm-1": 148, "symmetry": "Bu (⊥ b)", "relative_intensity": 6, "raman_active": false, "kinetic_energy": "Ba 52%, Sn 30%"}, {"frequency_cm-1": 150, "symmetry": "Bu (⊥ b)", "relative_intensity": 7, "raman_active": false, "kinetic_energy": "Ba 53%, Sn 27%"}, {"frequency_cm-1": 174, "symmetry": "Au (∥ b)", "relative_intensity": 0, "raman_active": false, "kinetic_energy": "O 99%"}, {"frequency_cm-1": 175, "symmetry": "Bg", "relative_intensity": null, "raman_active": true, "kinetic_energy": "O 94%"}, {"frequency_cm-1": 175, "symmetry": "Au (∥ b)", "relative_intensity": 22, "raman_active": false, "kinetic_energy": "O 84%"}, {"frequency_cm-1": 179, "symmetry": "Bu (⊥ b)", "relative_intensity": 5, "raman_active": false, "kinetic_energy": "O 83%"}, {"frequency_cm-1": 180, "symmetry": "Ag", "relative_intensity": null, "raman_active": true, "kinetic_energy": "O 77%, Sn 20%"}, {"frequency_cm-1": 184, "symmetry": "Bg", "relative_intensity": null, "raman_active": true, "kinetic_energy": "O 87%"}, {"frequency_cm-1": 201, "symmetry": "Au (∥ b)", "relative_intensity": 100, "raman_active": false, "kinetic_energy": "O 83%, Sn 16%"}, {"frequency_cm-1": 237, "symmetry": "Bu (⊥ b)", "relative_intensity": 97, "raman_active": false, "kinetic_energy": "O 71%, Sn 28%"}, {"frequency_cm-1": 251, "symmetry": "Ag", "relative_intensity": null, "raman_active": true, "kinetic_energy": "Sn 84%"}, {"frequency_cm-1": 254, "symmetry": "Bg", "relative_intensity": null, "raman_active": true, "kinetic_energy": "Sn 80%, O 18%"}, {"frequency_cm-1": 259, "symmetry": "Ag", "relative_intensity": null, "raman_active": true, "kinetic_energy": "Sn 75%, O 22%"}, {"frequency_cm-1": 261, "symmetry": "Bu (⊥ b)", "relative_intensity": 0, "raman_active": false, "kinetic_energy": "O 98%"}, {"frequency_cm-1": 261, "symmetry": "Bu (⊥ b)", "relative_intensity": 46, "raman_active": false, "kinetic_energy": "O 59%, Sn 35%"}, {"frequency_cm-1": 263, "symmetry": "Au (∥ b)", "relative_intensity": 5, "raman_active": false, "kinetic_energy": "O 95%"}, {"frequency_cm-1": 265, "symmetry": "Au (∥ b)", "relative_intensity": 3, "raman_active": false, "kinetic_energy": "O 99%"}, {"frequency_cm-1": 305, "symmetry": "Bu (⊥ b)", "relative_intensity": 20, "raman_active": false, "kinetic_energy": "Cr 56%, O 39%"}, {"frequency_cm-1": 309, "symmetry": "Au (∥ b)", "relative_intensity": 9, "raman_active": false, "kinetic_energy": "Cr 54%, O 34%"}, {"frequency_cm-1": 321, "symmetry": "Bu (⊥ b)", "relative_intensity": 23, "raman_active": false, "kinetic_energy": "Cr 56%, O 40%"}, {"frequency_cm-1": 342, "symmetry": "Bu (⊥ b)", "relative_intensity": 3, "raman_active": false, "kinetic_energy": "O 87%"}, {"frequency_cm-1": 343, "symmetry": "Bg", "relative_intensity": null, "raman_active": true, "kinetic_energy": "O 99%"}, {"frequency_cm-1": 347, "symmetry": "Au (∥ b)", "relative_intensity": 1, "raman_active": false, "kinetic_energy": "O 81%, Cr 15%"}, {"frequency_cm-1": 366, "symmetry": "Ag", "relative_intensity": null, "raman_active": true, "kinetic_energy": "O 98%"}, {"frequency_cm-1": 412, "symmetry": "Bu (⊥ b)", "relative_intensity": 3, "raman_active": false, "kinetic_energy": "O 74%, Cr 23%"}, {"frequency_cm-1": 417, "symmetry": "Ag", "relative_intensity": null, "raman_active": true, "kinetic_energy": "O 98%"}, {"frequency_cm-1": 443, "symmetry": "Au (∥ b)", "relative_intensity": 5, "raman_active": false, "kinetic_energy": "O 97%", "motion": "stretches Sn–O"}, {"frequency_cm-1": 444, "symmetry": "Bg", "relative_intensity": null, "raman_active": true, "kinetic_energy": "O 100%", "motion": "stretches Sn–O and Cr–O"}, {"frequency_cm-1": 444, "symmetry": "Bu (⊥ b)", "relative_intensity": 4, "raman_active": false, "kinetic_energy": "O 93%", "motion": "stretches Sn–O"}, {"frequency_cm-1": 523, "symmetry": "Ag", "relative_intensity": null, "raman_active": true, "kinetic_energy": "O 98%", "motion": "stretches Sn–O and Cr–O"}, {"frequency_cm-1": 550, "symmetry": "Bu (⊥ b)", "relative_intensity": 52, "raman_active": false, "kinetic_energy": "O 96%", "motion": "stretches Sn–O and Cr–O"}, {"frequency_cm-1": 585, "symmetry": "Bu (⊥ b)", "relative_intensity": 39, "raman_active": false, "kinetic_energy": "O 96%", "motion": "stretches Sn–O"}, {"frequency_cm-1": 605, "symmetry": "Au (∥ b)", "relative_intensity": 36, "raman_active": false, "kinetic_energy": "O 96%", "motion": "stretches Sn–O"}, {"frequency_cm-1": 718, "symmetry": "Ag", "relative_intensity": null, "raman_active": true, "kinetic_energy": "O 98%", "motion": "stretches Sn–O and Cr–O"}, {"frequency_cm-1": 755, "symmetry": "Bu (⊥ b)", "relative_intensity": 2, "raman_active": false, "kinetic_energy": "O 97%", "motion": "stretches Sn–O"}]}, "structure": {"cell": {"a": 9.989, "b": 5.724, "c": 7.039, "beta": 90.59}, "sites": [["Ba", "2a", 0, 0, 0], ["Ba", "4i", 0.3322, 0, 0.6633], ["Cr", "2c", 0, 0, 0.5], ["Sn", "4i", 0.3335, 0, 0.1722], ["O", "2b", 0, 0.5, 0], ["O", "4e", 0.25, 0.25, 0], ["O", "4i", 0.1665, 0, 0.3399], ["O", "8j", 0.0775, 0.2393, 0.6597]], "relaxed_in": "r²SCAN+U (U = 1 eV on Cr)", "starting_structure": "a calculated one, made by putting other elements into a structure from the Materials Project or the Crystallography Open Database and relaxing it with the learned potential PET-OMat"}, "ground_state": {"method": "r²SCAN+U", "program": "dft", "energy_above_hull_meV_per_atom": 55, "magnetic_order": "antiferromagnetic"}, "notes_on_the_results": {"notes": ["The second strongest line, at 237 cm⁻¹, is 97% as strong as the strongest, so a small error could make them change places.", "The Born charges, as means over directions and each element's atoms, are 2.76 for Ba, 5.50 for Cr, 5.08 for Sn and −2.66 for O. A line's dipole needn't follow from the mean Born charges, since their principal values run from 4.31 to 6.44 for Cr and from −4.80 to −1.72 for O.", "The remaining notes are on the crystal's structure and ground state.", "The crystal's relaxation began in space group P-3m1 with 15 atoms in the primitive cell, and didn't keep that symmetry.", "In our tests on oxides of tetravalent or pentavalent Cr, so narrow a gap in r²SCAN with a U was typically a quarter of HSE06's. So it may be several times too narrow, though the only one that we could set against measurement was too wide."]}, "run_times": {"this_property": ["r²SCAN+U finite-difference Γ-point phonons with their ground state (30 atoms, 96 k-points, spin-polarised): 36 min on 16 vCPUs (Intel Xeon).", "r²SCAN+U single point with Berry-phase polarisation, 28 runs (30 atoms, 168 k-points, spin-polarised): 30 s to 6.5 min each on 16 vCPUs, summing to 73 min.", "HSE06 single point (30 atoms, 18 k-points, spin-polarised): 12 min on 16 vCPUs (AMD EPYC).", "HSE06 DFPT permittivity and Born charges with their ground state (30 atoms, 18 k-points, further k-points of its own for the field's response, spin-polarised): 13 min on 32 vCPUs (Intel Xeon).", "Together these used 39 vCPU-hours."]}}